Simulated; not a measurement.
{"formula": "LiMn5Cl12", "space_group": "C2/m", "property": "magnetic ground state among collinear orders", "method": {"name": "r²SCAN+U+rVV10 (U = 1.7 eV on Mn)", "program": "dft", "known_error": "On oxides and halides with a U in our tests, it told rightly whether a magnet has a net moment or is an antiferromagnet in 158 of 184, missed measured ordered moments by 0.3 μB on average, and gave an order to 10 of 11 that really have none. Its competing phases and elements may have used any of our builds. Put on one zero, their energies agreed within 0.13 meV per atom in nine of ten, but about one magnetic run in fifty ended in another state."}, "notes": ["The moments are spins alone, and a site's is that within a sphere whose radius is about 0.4 of its atom's shortest bond.", "A label such as Mn1 counts that element's sites, in the structure's order.", "In our tests on five chlorides and bromides, the gap in r²SCAN with a U was up to 1.5 eV too narrow."], "caution": "Some of these results are doubtful; see the notes after them.", "values": {"magnetic_order": "ferromagnetic", "kind_of_order_is_decided_in_this_method": false, "net_moment_μB_per_formula_unit": 24.0, "magnetisation_T": 0.7, "site_moments_μB": {"Mn1": 4.49, "Mn2": 4.18, "Mn3": 4.49, "Cl1": 0.08, "Cl3": 0.08, "Cl4": [0.01, -0.01]}, "list_of_orders": [{"order": "parallel spins", "energy_meV_per_magnetic_atom": 0}, {"order": "spins opposed in none of the Mn2–Mn2 pairs at 3.60 Å, half of the Mn1–Mn3 pairs at 3.63 Å and none of the Mn1–Mn2 pairs at 6.14 Å", "energy_meV_per_magnetic_atom": 0.8}, {"order": "spins opposed in none of the Mn2–Mn2 pairs at 3.60 Å, none of the Mn1–Mn3 pairs at 3.63 Å and half of the Mn1–Mn2 pairs at 6.14 Å", "energy_meV_per_magnetic_atom": 1.1}, {"order": "spins opposed in all of the Mn2–Mn2 pairs at 3.60 Å, half of the Mn1–Mn3 pairs at 3.63 Å and half of the Mn1–Mn2 pairs at 6.14 Å", "energy_meV_per_magnetic_atom": 7.0}]}, "structure": {"cell": {"a": 6.29, "b": 11.016, "c": 11.766, "beta": 80.36}, "sites": [["Li", "2a", 0, 0, 0], ["Mn", "2d", 0, 0.5, 0.5], ["Mn", "4g", 0, 0.3355, 0], ["Mn", "4h", 0, 0.1665, 0.5], ["Cl", "4i", 0.1279, 0, 0.6218], ["Cl", "4i", 0.3028, 0, 0.1188], ["Cl", "8j", 0.1281, 0.3333, 0.6212], ["Cl", "8j", 0.2162, 0.1716, 0.8838]], "relaxed_in": "r²SCAN+U+rVV10 (U = 1.7 eV on Mn)", "starting_structure": "a guess, made by putting other elements into another crystal's structure, and relaxing or resizing it with learned potentials"}, "ground_state": {"method": "r²SCAN+U+rVV10", "program": "dft", "energy_above_hull_meV_per_atom": 9}, "notes_on_the_results": {"notes": ["By their coarse meshes of k-points, the list's energies can be several meV off.", "The magnetic order is undecided, since the lowest states are too close to rank with confidence. One of them has a net moment of 14.0 μB per formula unit, and the values are for another.", "This is the lowest state found from 34 collinear starts. The list's distances and energies, per Mn, are from rougher runs with fewer k-points, on the structure to which parallel spins first relaxed. With the two compared states relaxed and with the full k-points, the best other state lies 0.7 meV per Mn higher. The list leaves out further states, from +1.3 up.", "Parallel spins gain 5.9 meV per Mn by a distortion that changes the crystal's symmetry, to which an opposed order led, and the comparison allows for that.", "A distortion to a lower symmetry strains the crystal by up to 1.4% and shifts atoms by up to 0.06 Å, which is averaged out in the structure that is given. Before that averaging, Mn2 has 6 Cl (2 at 2.39, 2 at 2.46 and 2 at 2.59 Å).", "The electrons with a U may settle in several states, and this is the lowest that a search found in this cell."]}}